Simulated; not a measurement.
{"formula": "GaN", "space_group": "P6_3mc", "property": "Seebeck coefficient against doping and temperature", "of": {"carriers": "holes"}, "method": {"name": "Boltzmann equation at a constant relaxation time, on HSE06's bands with spin–orbit coupling, as our own script fitted them to its levels and r²SCAN's", "program": "The DFT code and BoltzTraP2 26.3.1", "known_error": "In our only tests with gaps over 1 eV in r²SCAN, on three oxides and TiCoSb, whose gaps reach 2.2 eV, it fell short of all 14 measured coefficients, typically by a third."}, "notes": ["BoltzTraP2 interpolated the bands from 115 k-points that symmetry leaves distinct, and misses further points near the edges by about 1 meV.", "Each mass is that of one parabolic band with as many holes and the same conductivity or Seebeck coefficient.", "The values without an axis are for grains of all orientations side by side.", "While one sign of carrier conducts, the coefficient depends on how the relaxation time changes with energy, and not on its length. The second set of values has scattering in proportion to the density of states, which in doped crystals missed measurements by more, nearly always falling short, and sometimes had the wrong sign.", "Doping only moves the Fermi level in the static crystal's bands, which is crude at 10²¹ per cm³. Phonon drag and polarons are left out, and whether the crystal can be so doped or so heated isn't calculated.", "The remaining notes are on the crystal's structure and ground state.", "The gap in r²SCAN is typically 20 to 30% too narrow, by our tests."], "caution": "Some of these results are doubtful; see the notes after them.", "structure": {"cell": {"a": 3.183, "c": 5.183}, "sites": [["Ga", "2b", "1/3", "2/3", 0], ["N", "2b", "1/3", "2/3", 0.3769]], "relaxed_in": "r²SCAN", "starting_structure": "a calculated one from the Materials Project"}, "values": {"net_doping_per_cm3": [1e+18, 1e+19, 1e+20, 1e+21], "seebeck_coefficient_microvolt_per_K": {"300 K": [615, 418, 229, 78], "600 K": [709, 511, 315, 136], "900 K": [762, 564, 366, 179]}, "seebeck_coefficient_with_scattering_by_density_of_states_microvolt_per_K": {"300 K": [545, 350, 175, 55], "600 K": [656, 458, 266, 103], "900 K": [712, 514, 319, 140]}, "seebeck_coefficient_by_axis_microvolt_per_K": {"a": {"300 K": [611, 414, 225, 77], "600 K": [707, 509, 313, 136], "900 K": [760, 562, 365, 178]}, "c": {"300 K": [624, 427, 236, 78], "600 K": [714, 516, 319, 137], "900 K": [764, 566, 369, 180]}}, "conductivity_over_relaxation_time_1e18_per_ohm_m_s": {"300 K": [0.019, 0.19, 1.9, 20], "600 K": [0.02, 0.2, 2.0, 20], "900 K": [0.02, 0.2, 2.0, 20]}, "conductivity_over_relaxation_time_by_axis_1e18_per_ohm_m_s": {"a": {"300 K": [0.02, 0.2, 2.0, 20], "600 K": [0.02, 0.2, 2.0, 20], "900 K": [0.02, 0.2, 2.0, 20]}, "c": {"300 K": [0.018, 0.18, 1.9, 21], "600 K": [0.02, 0.2, 2.0, 21], "900 K": [0.02, 0.2, 2.0, 21]}}, "fermi_level_below_the_valence_band_top_eV": {"300 K": [-0.11, -0.05, 0.02, 0.15], "600 K": [-0.28, -0.17, -0.04, 0.13], "900 K": [-0.48, -0.3, -0.12, 0.1]}, "conductivity_mass_in_electron_masses": {"300 K": [1.5, 1.5, 1.5, 1.4], "600 K": [1.4, 1.4, 1.4, 1.4], "900 K": [1.4, 1.4, 1.4, 1.4]}, "seebeck_mass_in_electron_masses": {"300 K": [2.6, 2.6, 2.6, 2.7], "600 K": [2.7, 2.7, 2.7, 2.7], "900 K": [2.7, 2.7, 2.7, 2.7]}, "highest_power_factor_over_relaxation_time_1e10_W_per_m_K2_s": {"300 K": 13, "600 K": 38, "900 K": 65}, "doping_at_that_power_factor_per_cm3": {"300 K": 4e+20, "600 K": 1e+21, "900 K": 1e+21}, "seebeck_coefficient_at_that_power_factor_microvolt_per_K": {"300 K": 122, "600 K": 136, "900 K": 179}, "gap_of_these_bands_eV": 3.19}, "ground_state": {"method": "r²SCAN", "program": "dft", "energy_above_hull_meV_per_atom": 0, "magnetic_order": "none"}, "notes_on_the_results": {"notes": ["The bands are r²SCAN's, corrected by a fit to HSE06's own levels at 69 k-points. Near the edges the fit misses a point that is left out of it by about 2 meV, on average.", "The bands have a gap of 3.19 eV, against a gap of 2.35 eV in r²SCAN with spin–orbit coupling.", "Within 0.3 eV of their top, the valence bands have maxima at Γ (one valley, shared by 2 bands) and at Γ (one valley, 0.04 eV lower).", "The highest power factor is sought among the dopings of 10¹⁷ to 10²¹ per cm³ that give the coefficient the carriers' own sign, and leave the Fermi level within 0.5 eV of the gap. At 600 and 900 K it is still rising at one of those limits."]}, "run_times": {"this_property": ["r²SCAN+SOC single point with band energies, 5 runs (4 atoms, 245 k-points): from 7 s (bands at 9 k-points) to 16 s (bands at 50 k-points) on 4 vCPUs, summing to 57 s.", "Gaussian-process model of a hybrid's correction to the bands, 3 runs: 1 to 2 s each on 4 vCPUs (AMD EPYC), summing to 4 s.", "HSE06+SOC single point with band energies, 2 runs (4 atoms, 144 k-points, light settings): 2.6 min (bands at 20 k-points) and 3.8 min (bands at 28 k-points) on 16 vCPUs.", "BoltzTraP2, band interpolation and Boltzmann transport (4 atoms, 12 bands, 115 irreducible k-points): 10 s on 4 vCPUs (AMD EPYC).", "BoltzTraP2, band interpolation and search for valleys (4 atoms, 12 bands, 115 irreducible k-points): 5 s on 4 vCPUs (AMD EPYC).", "Together these used 1.8 vCPU-hours."]}}